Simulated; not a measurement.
{"material": "amorphous SiO₂/largely crystalline HfO₂ with an oxide layer of 75% Sn and 25% La", "family": "dipole layers between amorphous silica and largely crystalline hafnia", "design": {"dopant": "Sn", "codopant": "La", "share": 25}, "added_cations_1e14_per_cm2": {"La": 1.81, "Sn": 5.44}, "method": "Learned potentials made this structure. NEP89 quenched the two films, and PET-MAD relaxed them, and then, with every mass set to 25 u, melted the middle of the stack at 5000 K, held it at 3200 K for 4.5 ps, cooled it to 1400 K in 9 ps and then to 100 K, and relaxed it. r²SCAN at 500 eV (PAW, Γ point, dipole correction) then relaxed it for up to 12 steps, towards 0.12 eV/Å. Atoms tagged 0 stayed where the potentials put them, and those tagged 2 moved as one body. The undoped stacks' and crystalline oxides' values were calculated beforehand in the DFT code, with the same PAW files. A threshold shift is the vacuum step of a blank, which is the same stack with a layer of HfO₂, less this stack's.", "check_against_measurements": "This method missed its check: for six elements, differences between mean shifts were 0.32 V off, where 0.25 was allowed and predicting no change gives 0.44. That supports a large change's direction, and not its size. The other quantities are unchecked. No measured shift was compared for Sn.", "limits": "There is no silicon channel, gate metal or fixed charge, and the layer was put at the interface by hand. The potentials have no explicit long-range electrostatics. PET-MAD's energies favour large dipoles more than r²SCAN's do, so it probably exaggerates differences between layers. The slab's free faces can set its gap. The melt's height is fixed by an assumed volume for each oxide, which the added thickness mostly repeats.", "note": "This is one small glass. Its step scatters from glass to glass by 0.6 to 1.2 V, depending on the layer, so only the mean of many is a prediction. A state's shares are as the DFT code divides it among the atoms, and another division would give other shares.", "zero_of_the_shifts": "The blank only adds HfO₂ to HfO₂, which should shift nothing, yet its vacuum step lies 0.26 ± 0.05 V from that of the stack with no layer, for an unknown cause. So the zero of these shifts is unsure by about that much, and those from the blank were mostly more negative than the measured ones. This layer's mean shift is negative from the blank and positive from the stack with no layer, so the calculation doesn't show which way it moves a threshold.", "threshold_shift_of_all_cells_V": {"mean": -0.218, "standard_error": 0.074, "cells": 124, "mean_from_the_stack_with_no_layer": 0.048}, "r2SCAN": {"vacuum_step_hafnia_less_silica_eV": -1.634, "slab_gap_eV": 3.172, "highest_filled_state_shares": {"Si": 0.0, "O": 0.95, "Hf": 0.05, "La": 0.0, "Sn": 0.0}, "lowest_empty_state_shares": {"Si": 0.03, "O": 0.58, "Hf": 0.02, "La": 0.03, "Sn": 0.33}, "threshold_shift_V": -0.768, "largest_force_left_eV_per_angstrom": 0.079, "dopants": {"La": {"effective_coordination_number": 4.56, "oxygen_bond_angstrom": 2.391, "share_of_its_oxygens_on_Si": 0.56, "share_of_its_oxygens_on_Hf": 0.22}, "Sn": {"effective_coordination_number": 5.13, "oxygen_bond_angstrom": 2.036, "share_of_its_oxygens_on_Si": 0.35, "share_of_its_oxygens_on_Hf": 0.62}}, "Si_O_Si_bridges": 39, "oxygens_on_one_Si": 18, "O_O_bonds": 0}, "structure_from_the_learned_potentials": {"cell_angstrom": [10.5, 10.5, 29.0], "elements": "Si O O O O O Si Si Si O O Si O O O O Si O Si O O Si Si O O O Si O O Si O O Si Si O Si O Si O O Si Si Si O O O O O Si O O O O O O O O O Si O O O Si O Si O Si O O O Si O Hf Hf Hf O O O O O O O O O O O O Hf Hf Hf O O Hf Hf Hf O Hf Hf O Hf Hf O O O O O Hf O O O Hf Hf O Hf O O O Hf O Hf O O O O O O O O Hf O O O O O O Hf Hf Hf O Hf O O O O O La La Sn O O O Sn O Sn O O O Sn O O O O Sn O O Sn O", "tags": "11100010111010010101100000010100011110001100100101010010101101101001010122221122211221111112112221212121112211112111221221111222221221212221112211111111111111111111111", "positions_angstrom": [[9.785, 6.459, 10.895], [8.969, 5.664, 9.697], [4.574, 0.058, 9.718], [1.648, 9.165, 5.408], [3.771, 7.743, 5.03], [7.476, 1.032, 5.671], [3.212, 2.986, 12.665], [8.667, 5.42, 8.085], [9.192, 10.124, 15.643], [2.34, 1.597, 12.322], [0.188, 3.31, 11.101], [5.131, 8.196, 5.817], [0.264, 10.368, 12.212], [7.151, 5.95, 7.965], [3.136, 3.356, 6.974], [5.169, 4.048, 15.729], [9.757, 3.975, 6.062], [9.157, 6.098, 12.344], [4.71, 3.02, 6.946], [4.792, 3.085, 12.56], [1.88, 4.275, 9.171], [0.182, 9.459, 6.024], [2.316, 7.725, 5.727], [6.136, 0.165, 7.694], [9.752, 8.157, 5.687], [8.655, 4.036, 7.251], [6.038, 0.501, 6.134], [2.389, 9.848, 10.827], [9.465, 2.635, 5.257], [1.303, 4.366, 10.708], [4.958, 1.707, 6.008], [1.26, 6.576, 5.308], [10.224, 6.617, 5.872], [3.868, 9.288, 10.467], [6.678, 7.163, 13.039], [7.294, 1.032, 11.582], [6.296, 9.437, 17.238], [5.891, 5.716, 6.976], [1.317, 1.88, 8.275], [0.708, 3.971, 6.779], [5.611, 1.12, 8.97], [4.745, 2.774, 16.706], [0.189, 0.71, 8.434], [9.818, 6.382, 7.444], [4.968, 9.059, 14.61], [0.458, 9.828, 7.6], [9.933, 0.17, 5.309], [6.754, 1.351, 10.075], [9.016, 1.282, 6.025], [2.576, 4.175, 11.725], [6.062, 6.858, 5.802], [10.236, 0.226, 9.868], [9.345, 1.273, 7.645], [4.539, 5.926, 7.867], [6.433, 6.954, 16.259], [2.402, 7.455, 7.337], [9.834, 8.132, 10.772], [9.585, 5.311, 5.134], [1.898, 0.034, 12.206], [3.693, 7.897, 9.642], [4.741, 8.423, 7.388], [2.745, 3.335, 14.212], [7.289, 8.26, 16.7], [5.104, 2.772, 8.49], [9.778, 9.728, 11.047], [5.697, 9.625, 5.311], [1.774, 3.389, 7.844], [0.825, 5.933, 10.858], [5.662, 4.224, 6.376], [9.265, 0.66, 14.458], [3.788, 7.325, 8.144], [4.495, 8.749, 11.904], [4.456, 4.559, 23.53], [7.956, 9.811, 23.548], [6.206, 1.894, 22.433], [7.956, 0.779, 22.156], [3.93, 8.036, 18.048], [7.979, 2.326, 12.187], [6.208, 8.517, 23.917], [4.457, 3.306, 21.945], [7.96, 8.561, 21.962], [2.311, 5.879, 16.385], [8.616, 0.326, 17.012], [6.204, 5.706, 23.962], [6.203, 0.46, 23.969], [6.137, 2.129, 20.212], [9.695, 2.165, 20.382], [2.746, 6.093, 18.414], [4.337, 8.833, 19.81], [9.368, 5.856, 14.326], [6.227, 4.749, 20.284], [4.456, 0.778, 22.148], [9.696, 6.088, 18.408], [0.948, 3.574, 19.822], [4.456, 9.813, 23.545], [0.956, 0.78, 22.148], [0.956, 4.56, 23.535], [7.845, 3.664, 19.879], [4.458, 8.558, 21.961], [4.26, 9.533, 16.582], [7.954, 4.559, 23.533], [2.761, 7.382, 20.263], [2.706, 0.463, 23.966], [7.622, 0.012, 19.479], [6.174, 7.955, 20.176], [2.771, 4.692, 19.938], [2.708, 7.149, 22.442], [9.702, 3.267, 23.908], [9.996, 9.813, 19.618], [0.851, 1.981, 18.428], [4.635, 3.723, 19.803], [1.012, 8.603, 19.896], [9.709, 8.519, 23.918], [8.039, 8.67, 19.858], [8.277, 7.863, 17.975], [1.012, 7.544, 18.164], [7.957, 6.034, 22.15], [9.705, 1.897, 22.437], [3.752, 6.141, 13.675], [9.708, 7.15, 22.443], [2.708, 5.708, 23.963], [4.692, 0.138, 18.832], [7.794, 4.827, 14.734], [9.689, 7.318, 20.207], [2.44, 9.952, 19.796], [2.707, 3.267, 23.9], [0.951, 3.307, 21.951], [9.707, 0.462, 23.97], [2.706, 1.896, 22.431], [7.956, 3.307, 21.948], [0.906, 4.998, 18.349], [9.706, 5.707, 23.963], [0.958, 6.032, 22.149], [7.931, 5.079, 18.124], [0.956, 8.558, 21.961], [9.587, 1.029, 18.685], [0.956, 9.814, 23.544], [6.207, 7.15, 22.441], [6.205, 3.265, 23.902], [6.512, 1.033, 18.197], [4.612, 5.345, 18.273], [8.12, 2.362, 18.346], [4.457, 6.032, 22.144], [2.706, 8.52, 23.915], [0.201, 4.409, 14.283], [10.035, 2.356, 13.092], [5.98, 4.926, 13.327], [2.108, 5.172, 14.528], [3.405, 2.826, 17.623], [1.113, 6.968, 14.145], [6.18, 0.386, 12.589], [6.244, 5.18, 17.106], [8.267, 10.15, 11.469], [1.025, 7.694, 16.085], [2.874, 8.322, 15.695], [2.787, 2.207, 20.27], [2.678, 0.106, 16.936], [3.334, 8.082, 13.751], [5.821, 3.135, 17.952], [8.094, 8.84, 15.376], [9.876, 6.457, 16.278], [2.382, 9.753, 13.497], [6.247, 9.016, 13.065], [9.629, 4.665, 19.968], [0.088, 9.41, 16.032], [2.731, 1.11, 18.587], [5.233, 1.256, 16.393]]}, "structure_after_r2SCAN": {"cell_angstrom": [10.5, 10.5, 29.0], "elements": "Si O O O O O Si Si Si O O Si O O O O Si O Si O O Si Si O O O Si O O Si O O Si Si O Si O Si O O Si Si Si O O O O O Si O O O O O O O O O Si O O O Si O Si O Si O O O Si O Hf Hf Hf O O O O O O O O O O O O Hf Hf Hf O O Hf Hf Hf O Hf Hf O Hf Hf O O O O O Hf O O O Hf Hf O Hf O O O Hf O Hf O O O O O O O O Hf O O O O O O Hf Hf Hf O Hf O O O O O La La Sn O O O Sn O Sn O O O Sn O O O O Sn O O Sn O", "tags": "11100010111010010101100000010100011110001100100101010010101101101001010122221122211221111112112221212121112211112111221221111222221221212221112211111111111111111111111", "positions_angstrom": [[9.75, 6.532, 10.828], [8.929, 5.69, 9.684], [4.573, 0.077, 9.686], [1.648, 9.165, 5.408], [3.771, 7.743, 5.03], [7.476, 1.032, 5.671], [3.078, 3.034, 12.584], [8.667, 5.42, 8.085], [9.189, 10.3, 15.38], [2.185, 1.682, 12.183], [0.044, 3.44, 10.873], [5.131, 8.196, 5.817], [0.294, 10.283, 12.222], [7.151, 5.95, 7.965], [3.136, 3.356, 6.974], [5.154, 4.13, 15.357], [9.757, 3.975, 6.062], [9.166, 6.141, 12.284], [4.71, 3.02, 6.946], [4.636, 3.148, 12.325], [1.944, 4.297, 9.155], [0.182, 9.459, 6.024], [2.316, 7.725, 5.727], [6.136, 0.165, 7.694], [9.752, 8.157, 5.687], [8.655, 4.036, 7.251], [6.038, 0.501, 6.134], [2.4, 9.866, 10.769], [9.465, 2.635, 5.257], [1.215, 4.471, 10.608], [4.958, 1.707, 6.008], [1.26, 6.576, 5.308], [10.224, 6.617, 5.872], [3.885, 9.305, 10.429], [6.773, 7.184, 12.914], [7.272, 1.122, 11.582], [6.385, 9.626, 17.037], [5.891, 5.716, 6.976], [1.317, 1.88, 8.275], [0.708, 3.971, 6.779], [5.615, 1.134, 8.959], [4.824, 2.901, 16.391], [0.189, 0.71, 8.434], [9.818, 6.382, 7.444], [5.049, 9.076, 14.482], [0.458, 9.828, 7.6], [9.933, 0.17, 5.309], [6.753, 1.383, 10.059], [9.016, 1.282, 6.025], [2.334, 4.287, 11.8], [6.062, 6.858, 5.802], [10.264, 0.279, 9.89], [9.345, 1.273, 7.645], [4.539, 5.926, 7.867], [6.495, 7.14, 16.078], [2.402, 7.455, 7.337], [9.74, 8.192, 10.708], [9.585, 5.311, 5.134], [1.904, 0.067, 12.138], [3.692, 7.896, 9.637], [4.741, 8.423, 7.388], [2.67, 3.367, 14.14], [7.344, 8.43, 16.495], [5.104, 2.772, 8.49], [9.771, 9.773, 11.044], [5.697, 9.625, 5.311], [1.774, 3.389, 7.844], [0.796, 6.051, 10.71], [5.662, 4.224, 6.376], [9.17, 0.849, 14.208], [3.788, 7.325, 8.144], [4.569, 8.764, 11.83], [4.593, 4.815, 23.25], [8.093, 10.068, 23.268], [6.343, 2.151, 22.153], [8.093, 1.036, 21.876], [4.07, 8.215, 17.813], [7.886, 2.475, 12.154], [6.345, 8.773, 23.637], [4.594, 3.562, 21.665], [8.097, 8.817, 21.683], [2.358, 6.021, 16.104], [8.683, 0.506, 16.768], [6.341, 5.962, 23.683], [6.34, 0.716, 23.689], [6.268, 2.381, 19.9], [9.829, 2.393, 20.099], [2.939, 6.296, 18.062], [4.474, 9.046, 19.555], [9.266, 5.944, 14.26], [6.343, 4.984, 19.944], [4.593, 1.035, 21.868], [9.813, 6.295, 18.19], [1.096, 3.812, 19.541], [4.592, 10.069, 23.265], [1.093, 1.036, 21.869], [1.093, 4.816, 23.256], [7.972, 3.896, 19.587], [4.595, 8.815, 21.682], [4.341, 9.733, 16.363], [8.092, 4.815, 23.254], [2.89, 7.606, 19.992], [2.843, 0.719, 23.686], [7.762, 0.255, 19.237], [6.318, 8.187, 19.922], [2.937, 4.93, 19.607], [2.845, 7.405, 22.162], [9.84, 3.523, 23.629], [10.149, 10.025, 19.288], [0.982, 2.214, 18.152], [4.775, 3.943, 19.464], [1.158, 8.806, 19.612], [9.846, 8.775, 23.639], [8.173, 8.911, 19.587], [8.399, 8.078, 17.718], [1.118, 7.762, 17.868], [8.094, 6.29, 21.87], [9.842, 2.154, 22.157], [3.824, 6.177, 13.478], [9.844, 7.406, 22.164], [2.845, 5.964, 23.683], [4.812, 0.347, 18.58], [7.677, 4.959, 14.836], [9.828, 7.557, 19.946], [2.581, 10.171, 19.59], [2.844, 3.524, 23.621], [1.088, 3.563, 21.671], [9.844, 0.718, 23.69], [2.843, 2.152, 22.152], [8.092, 3.563, 21.668], [1.019, 5.221, 18.088], [9.843, 5.964, 23.683], [1.095, 6.288, 21.869], [8.079, 5.27, 17.835], [1.093, 8.814, 21.682], [9.726, 1.262, 18.419], [1.093, 10.07, 23.264], [6.344, 7.406, 22.162], [6.342, 3.521, 23.622], [6.662, 1.218, 17.9], [4.772, 5.49, 17.844], [8.257, 2.577, 18.066], [4.594, 6.288, 21.865], [2.843, 8.776, 23.636], [0.148, 4.56, 14.16], [10.051, 2.493, 12.915], [5.934, 4.913, 13.067], [2.114, 5.271, 14.289], [3.563, 2.983, 17.415], [1.293, 7.147, 13.865], [6.183, 0.43, 12.576], [6.457, 5.25, 16.649], [8.289, 10.266, 11.478], [1.082, 7.904, 15.808], [2.947, 8.471, 15.533], [2.896, 2.451, 20.008], [2.717, 0.243, 16.748], [3.397, 8.13, 13.607], [5.998, 3.295, 17.538], [8.081, 9.027, 15.119], [9.942, 6.684, 16.012], [2.579, 9.902, 13.398], [6.356, 9.042, 12.999], [9.758, 4.901, 19.733], [0.112, 9.596, 15.649], [2.842, 1.301, 18.362], [5.279, 1.363, 16.104]]}, "run_times": ["melt and quench of 2 cells with the learned potential PET-MAD, 64 runs (167 atoms): 2,199 to 6,487 s each on 4 vCPUs (AMD EPYC, Intel Xeon).", "r²SCAN relaxation, 127 runs (167 atoms): 126 to 1,233 s each on 16 vCPUs (AMD EPYC, Intel Xeon).", "HSE06 single point, 4 runs (167 atoms): 661 to 1,401 s each on 16 vCPUs (AMD EPYC, Intel Xeon)."]}